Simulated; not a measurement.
{"formula": "Cu2GeS3", "space_group": "Cc", "property": "point defect", "of": {"defect": "Mn on Cu's site", "site": ["Cu", "4a", 0.0043, 0.2521, 0.4993]}, "method": {"name": "HSE06 supercell at one k-point, with the atoms held where r²SCAN left them after a search in PBEsol, and corrected for its size", "program": "VASP 6.6.1, with our DFT code for the band gap and the permittivities, and pydefect 0.10.1 for the correction", "known_error": "Twelve levels of V to Ni in five semiconductors, none an oxide or halide, lay 0.2 eV too near the valence band on average and up to 0.75."}, "notes": ["Where Mn has a partly filled d or f shell, its levels are less sure, since its structures and spins are r²SCAN's, and a hybrid too can misplace such a shell.", "Only the nearest neighbours are listed, so longer bonds may be left out.", "The remaining notes are on the crystal's structure and ground state.", "r²SCAN puts Cu's and Ag's filled d levels too high, so such a compound's gap is typically 0.6 to 1.1 eV too narrow, and can close."], "caution": "Some of these results are doubtful; see the notes after them.", "values": {"host_band_gap_eV": 1.19, "stable_charges": [1, 0], "further_charges_may_be_stable": true, "transition_levels": [{"charges": "+1/0", "above_valence_band_eV": null, "below_conduction_band_eV": null}]}, "structure": {"cell": {"a": 6.423, "b": 11.211, "c": 6.443, "beta": 109.05}, "sites": [["Cu", "4a", 0, 0.0848, 0], ["Cu", "4a", 0.0043, 0.2521, 0.4993], ["Ge", "4a", 0.02, 0.4126, 0.0186], ["S", "4a", 0.3796, 0.0824, 0.1328], ["S", "4a", 0.3807, 0.2471, 0.6259], ["S", "4a", 0.384, 0.4155, 0.1243]], "relaxed_in": "r²SCAN", "starting_structure": "a calculated one from the Materials Project"}, "ground_state": {"method": "r²SCAN", "program": "our DFT code", "energy_above_hull_meV_per_atom": 9, "magnetic_order": "none"}, "notes_on_the_results": {"notes": ["Charges from +4 to −2 were calculated, in a supercell of 48 atoms whose images lie 9.8 Å apart. There, at one mean-value k-point, away from Γ, VASP relaxed 38 defect structures with PBEsol, and then, with r²SCAN, the best at each charge that the defect held. A relaxation stops, often at its first step in the second functional, once it is predicted to gain under 4 meV more in the first or 8 meV in the second, and that gain is counted. One that runs out of steps may have up to 50 meV left. The size correction (after Kumagai and Oba) uses a static permittivity of 10.9 to 13.5 by axis, from our DFT code's perturbation theory with r²SCAN. That functional gives this crystal a direct gap of only 0.43 eV, so the permittivity is a rough one, from a coarse k-mesh that avoids the points of high symmetry. Of two sites it is on the one that is lowest at a charge of +4, by 0.07 eV in PBEsol. Its other charges were started only there, and on another site its levels may differ.", "VASP then ran HSE06 on three of the defect's structures and on the perfect cell, with the atoms held. Those are the states that were stable in r²SCAN or might become so, and the hybrid hasn't tested any other charge. The valence-band top is the perfect cell's highest level, moved by r²SCAN's step from its k-point to the true top, and the gap of 1.2 eV is HSE06's by our DFT code.", "As the Fermi level rises through the gap, the defect's charge goes from +1 to 0. (+1/0) isn't settled: at a charge of 0, a further electron may well be held like the one before it, but this method can't show by how much. It isn't known whether the defect can turn negative.", "Counting from the valence-band top, the study from r²SCAN's energies, in the same gap, has (+1/0) not settled.", "At a charge of +1, with five unpaired electrons and 96% of the atoms' spin on one Mn, it has 4 S at 2.37 to 2.45 Å, where Cu had 4 S at 2.28 Å.", "These further numbers aren't settled. By HSE06's own states, at +1, 0 and −1, (+1/0) lies 0.17 eV inside the conduction band. The energy of so spread an electron depends on the cell. At its one k-point, the perfect crystal's lowest empty level lies 0.52 eV above the conduction-band bottom, and the electron gains up to 0.15 eV by exchange with itself."]}, "run_times": {"this_property": ["Our DFT code, r²SCAN single point (12 atoms, 36 k-points): 11 s on 4 vCPUs (AMD EPYC).", "Our DFT code, HSE06 single point with band energies (12 atoms, 80 k-points, bands at 3 k-points): 2.4 min on 16 vCPUs (AMD EPYC).", "Our DFT code, r²SCAN single point with band energies (12 atoms, 100 k-points, bands at 4 k-points): 19 s on 4 vCPUs (AMD EPYC).", "Our DFT code, r²SCAN DFPT permittivity and Born charges with their ground state (12 atoms, 36 k-points): 2.9 min on 16 vCPUs (AMD EPYC).", "Our DFT code, r²SCAN DFPT Γ-point phonons with their ground state (12 atoms, 36 k-points): 16 min on 16 vCPUs (AMD EPYC).", "pydefect, finite-size charge corrections, 38 runs: 2 to 4 s each on 4 vCPUs, summing to 1.8 min.", "Its runs, timed or not, include those on the perfect crystal, and the semilocal search for the defect's structures."]}}